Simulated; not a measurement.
{"property": "core-level binding energies and their shifts (XPS)", "surface": "hydroxylated monoclinic HfO₂(001), with 7.6 bridging OH per nm²", "species": "What this step leaves on the surface.", "step": "First ligand exchange, on hydroxylated monoclinic HfO₂(001), with 7.6 bridging OH per nm²: AlMe₂Cl monomer binds at O–H and loses Me as CH₄", "equation": "O–H* + AlMe₂Cl → O–AlMeCl* + CH₄", "notation": "A star marks what is bound to the surface. Me is methyl. AlMe₂Cl arrives as a monomer. Such compounds can form dimers or chains, and the energies leave out what it takes to part those.", "molecules": ["AlMe₂Cl, chlorodimethylaluminium (DMAC)", "CH₄, methane"], "structure_from": "r²SCAN+rVV10 in our DFT code relaxed it, after a search with a learned potential. In that functional the step's energy is -3.90 eV, where a negative one is downhill. That doesn't show that the step occurs, and the product may have lower forms.", "series": ["Core levels after a step on several surfaces: AlMe₂Cl monomer binds at X–H and loses Me as CH₄, changing the surface", "Core levels after a step on hydroxylated monoclinic HfO₂(001), with 7.6 bridging OH per nm²: a precursor of Al binds at O–H and loses Me as CH₄, changing the rest of the precursor", "Core levels after a step on hydroxylated monoclinic HfO₂(001), with 7.6 bridging OH per nm²: AlMe₂Cl monomer loses one Me after another, the first as it arrives from the gas, changing the number of ligands already lost"], "slab": "The slab was cut from the bulk crystal, with 4 trilayers, of which the lowest is held. Water was split on it, at places that were sought with the learned potential PET-MAD and ranked in r²SCAN+rVV10. Its back has the same ending, which is held too. Here its cell has 72 O, 32 Hf, 18 H, Al, C and Cl in all, on 1.06 nm², which makes 0.95 of the added species per nm².", "definition": "A binding energy is the energy that takes one electron out of that atom's core shell, with the other electrons relaxed and the nuclei held, as in the main line of an X-ray photoelectron spectrum (XPS). It counts from the clean face's vacuum level, with the substrate's own lines held where they are on the clean face, as spectra are aligned in practice. A measured spectrum counts from the sample's Fermi level, and so lies several eV lower, so it's the distances between the lines here, the substrate's included, that compare with one. A shift is this line less the other, so that a positive one is a higher binding energy. Its initial-state part is the change in the depth of the shell's Kohn–Sham level without a hole, and its final-state part is the rest, which is negative where the hole is better screened. Satellites, multiplets and vibrations are left out.", "method": "Plane-wave PAW DFT in VASP 6.6.1, in r²SCAN, HSE06 and PBEsol, all on that one structure, with a cutoff of 450 eV, real-space projectors, Gaussian smearing of 0.05 eV, the Γ point, and the Coulomb kernel cut off across the vacuum. The PAW files are O, Hf_sv_GW, H, Al_GW, C and Cl_GW. Each energy is the difference of two self-consistent total energies, with and without the hole (ΔSCF). The hole is spherical and has no spin, and the rest of the core is frozen. The runs have no spin. The electron leaves the slab. Our own classical correction turns the thin slab, with a hole in every cell, into a thick solid with one hole. It treats the hole as a charge in a layered dielectric (after Komsa and Pasquarello, Phys. Rev. Lett. 110, 095505, 2013), whose permittivity is the slab's own answer to a field in r²SCAN. With a hole the bands' fillings are held, with few or no empty bands, so VASP's warnings of too few bands and of their order are expected. The energy is minimised until a step gains under 3 meV, or for at most 16 steps (twice, if those still gain over 30), in PBEsol from the ground state's orbitals, and then in each other functional from the last one's. That aims at the state which grows out of the ground state, though where the hole pulls an empty level down, electrons can drift into it. Charges are Bader's, from critic2, and count the hole's own. They're only a rough guide to a shift, since a hole makes its atom's basin swell, and the border between two atoms of one element moves easily. So a species' gain of Bader electrons overstates what the hole draws from the slab, most of all where its atom is bonded to the surface. A bond here is a distance within about 0.4 Å of the sum of two covalent radii. For H that is 0.3 Å, so a line's fragment may be named without an H that bridges to the surface.", "scale": "The calculation gives only differences, so each functional is made to match one measured line of each element, which no shift depends on: Al 2p3/2 at 72.7 eV from the Fermi level in aluminium (as given by Preobrajenski et al., 2021), with HSE06 made to match r²SCAN on AlCl3 gas instead; Cl 2p3/2 at 207.39 eV in HCl gas (as given by Beach, 1985); C 1s at 290.84 eV in CH4 gas (as given by Wang and Chong, 2025); O 1s at 539.9 eV in H2O gas (as given by Ozaki et al., 2016); Hf 4f7/2 at 14.2 eV from the Fermi level in hafnium (as given by the X-Ray Data Booklet), with HSE06 made to match r²SCAN on HfCl4 gas instead. ", "known_errors": "Our lab check was on OH, water and small molecules on oxides, half of them on TiO₂. r²SCAN missed 14 measured shifts between two lines of one element in one sample by 0.30 eV on average, or 11% of their mean size (HSE06 by 0.31 eV and PBEsol by 0.29 eV), and by 1.1 at most, and had the right sign in 14 of the 14 of 0.2 eV or more. It missed 4 distances between lines of unlike elements by 0.34 eV on average, or 0.16% (HSE06 by 0.26 eV and PBEsol by 0.53 eV), and by 0.5 at most. That met our own marks. It had no case like this one, with such a species on this sort of substrate, so these values' errors may be larger. A transition metal's own line in a compound is less sure: r²SCAN missed 6 measured shifts of Ti, Cr, Fe and Co between gases by 0.45 eV on average, or 18% (HSE06 by 0.30 eV). The scale of Al and Hf is set in a metallic crystal, and carries over to other materials less well. On such scales r²SCAN's binding energies of gases were off from measurements by -0.1 to +0.1 eV for Sn, -1.2 to -0.3 eV for Ti, -1.1 to -0.3 eV for Cr, +0.3 to +0.4 eV for Fe and +0.2 to +0.9 eV for Co (at most 0.3%), and no other element was tested. A distance between such a line and another element's has that error too, and shifts between like compounds should be surer. On the molecules by which we chose the PAW files, r²SCAN's shifts differed on average from those of all-electron PySCF, whose whole core relaxes, by 0.15 eV for Al (6%; 6 molecules; 0.09 eV in the final-state part alone), 0.09 eV for Cl (3%; 7 molecules; 0.03 eV in the final-state part alone), 0.05 eV for C (1%; 10 molecules; 0.03 eV in the final-state part alone), 0.03 eV for O (2%; 8 molecules; 0.05 eV in the final-state part alone) and 0.04 eV for Hf (2%; 3 molecules; 0.25 eV in the final-state part alone). In tests on a few insulators and semiconductors, a line moved by 0.03 eV on average and 0.16 at most with the holes twice as far apart, at the same coverage (21 holes, in PBEsol); by 0.03 eV on average and 0.10 at most with a thicker slab (9 holes, in PBEsol); by 0.01 eV on average and 0.08 at most with a finer k-mesh (15 holes, in PBEsol); by 0.03 eV on average and 0.13 at most with a cutoff of 600 eV and exact projectors (9 holes, in r²SCAN). Between our thin slabs of one compound, the distance of the substrate's own lines from each other varies by up to about 0.4 eV (0.7 in SrTiO₃). No shift of a surface species from a free molecule was checked against measurements, and such a one also has the error of the face's vacuum level. The lines are for this coverage, and include the field of the species in the other cells. In three PBEsol tests outside metals, a quarter of the coverage moved a line by 0.14 to 0.37 eV, or 14 to 27% of the species' change to the vacuum level. A line also depends on its structure: bonds 0.02 Å shorter moved one molecule's Hf 4f by 0.22 eV.", "substrate": {"about": "Its own lines are of a hole on one atom near the clean slab's middle, which is only 5 Å under its outermost atoms, moved by their initial-state shifts to the mean of that element's atoms there.", "binding_energy_eV": {"Hf 4f7/2": {"r²SCAN": 21.39, "HSE06": 21.39, "PBEsol": 21.0}, "O 1s": {"r²SCAN": 535.3, "HSE06": 535.31, "PBEsol": 535.4}}, "standard_deviation_of_those_atoms'_levels_in_r²SCAN_eV": {"Hf": 0.03, "O": 0.16}, "electronic_permittivity_in_the_slab's_middle_in_r²SCAN": 4.3, "change_of_the_vacuum_level_from_the_clean_face's_in_r²SCAN_eV": 0.4}, "lines": [{"line": "Al 2p3/2", "atom": "Al1", "which_is": "Al in CH3AlCl, bonded to C and Cl, and to 3 O of the surface", "atoms_like_it_with_itself": 1, "bond_lengths_ang": {"C": [1.96], "Cl": [2.36], "surface O": [1.82, 1.83, 1.98]}, "height_over_the_clean_face's_outermost_heavy_atom_ang": 0.7, "binding_energy_eV": {"r²SCAN": 78.6, "HSE06": 78.57, "PBEsol": 78.41}, "shifts": [{"from": "free AlMe2Cl's Al bonded to 2 C and Cl", "eV": {"r²SCAN": -1.85, "HSE06": -1.87, "PBEsol": -1.95}, "initial-state_part_in_r²SCAN_eV": -0.52, "final-state_part_in_r²SCAN_eV": -1.33}], "in_r²SCAN": {"bader_charge_without_and_with_the_hole_e": [2.42, 2.67], "species'_gain_of_bader_electrons_with_the_hole": 0.33, "correction_for_the_hole's_images_already_included_eV": 3.3}}, {"line": "Cl 2p3/2", "atom": "Cl2", "which_is": "Cl in CH3AlCl, bonded to Al, and to Hf of the surface", "atoms_like_it_with_itself": 1, "bond_lengths_ang": {"Al": [2.36], "surface Hf": [2.68]}, "hydrogen_bonds": ["accepted from O, 2.34 Å from the H"], "height_over_the_clean_face's_outermost_heavy_atom_ang": 1.2, "binding_energy_eV": {"r²SCAN": 203.63, "HSE06": 203.63, "PBEsol": 203.66}, "shifts": [{"from": "free AlMe2Cl's Cl bonded to Al", "eV": {"r²SCAN": -1.72, "HSE06": -1.69, "PBEsol": -1.71}, "initial-state_part_in_r²SCAN_eV": -0.2, "final-state_part_in_r²SCAN_eV": -1.52}], "in_r²SCAN": {"bader_charge_without_and_with_the_hole_e": [-0.78, -0.02], "species'_gain_of_bader_electrons_with_the_hole": 0.2, "correction_for_the_hole's_images_already_included_eV": 3.3}}, {"line": "C 1s", "atom": "C3", "which_is": "C in CH3AlCl, bonded to 3 H and Al", "atoms_like_it_with_itself": 1, "bond_lengths_ang": {"H": [1.09, 1.1, 1.1], "Al": [1.96]}, "height_over_the_clean_face's_outermost_heavy_atom_ang": 2.6, "binding_energy_eV": {"r²SCAN": 288.06, "HSE06": 288.13, "PBEsol": 288.17}, "shifts": [{"from": "free AlMe2Cl's C bonded to 3 H and Al", "eV": {"r²SCAN": -1.84, "HSE06": -1.81, "PBEsol": -1.83}, "initial-state_part_in_r²SCAN_eV": -0.88, "final-state_part_in_r²SCAN_eV": -0.96}], "in_r²SCAN": {"bader_charge_without_and_with_the_hole_e": [-0.67, -1.36], "species'_gain_of_bader_electrons_with_the_hole": 0.13, "correction_for_the_hole's_images_already_included_eV": 3.65}}, {"line": "O 1s", "atom": "O4", "which_is": "surface O bonded to H and 2 Hf, and to Al of the species", "atoms_like_it_with_itself": 1, "bond_lengths_ang": {"H": [0.96], "Hf": [2.17, 2.31], "species Al": [1.98]}, "height_over_the_clean_face's_outermost_heavy_atom_ang": 0.1, "binding_energy_eV": {"r²SCAN": 537.37, "HSE06": 537.37, "PBEsol": 537.36}, "shifts": [{"from": "the substrate's own line", "eV": {"r²SCAN": 2.07, "HSE06": 2.06, "PBEsol": 1.95}, "initial-state_part_in_r²SCAN_eV": 0.87, "final-state_part_in_r²SCAN_eV": 1.2}], "in_r²SCAN": {"bader_charge_without_and_with_the_hole_e": [-1.39, null], "correction_for_the_hole's_images_already_included_eV": 3.15}}, {"line": "Hf 4f7/2", "atom": "Hf5", "which_is": "surface Hf bonded to 6 O, and to Cl of the species", "atoms_like_it_with_itself": 1, "bond_lengths_ang": {"O": [1.99, 2.08, 2.12, 2.14, 2.19, 2.33], "species Cl": [2.68]}, "height_over_the_clean_face's_outermost_heavy_atom_ang": -1.1, "binding_energy_eV": {"r²SCAN": 21.43, "HSE06": 21.42, "PBEsol": 21.04}, "shifts": [{"from": "the substrate's own line", "eV": {"r²SCAN": 0.03, "HSE06": 0.03, "PBEsol": 0.04}, "initial-state_part_in_r²SCAN_eV": -0.12, "final-state_part_in_r²SCAN_eV": 0.15}], "in_r²SCAN": {"bader_charge_without_and_with_the_hole_e": [2.63, 2.77], "correction_for_the_hole's_images_already_included_eV": 3.01}}, {"line": "O 1s", "atom": "O6", "which_is": "surface O bonded to 2 Hf, and to Al of the species", "atoms_like_it_with_itself": 1, "bond_lengths_ang": {"Hf": [2.08, 2.19], "species Al": [1.82]}, "height_over_the_clean_face's_outermost_heavy_atom_ang": -0.6, "binding_energy_eV": {"r²SCAN": 535.26, "HSE06": 535.25, "PBEsol": 535.34}, "shifts": [{"from": "the substrate's own line", "eV": {"r²SCAN": -0.04, "HSE06": -0.06, "PBEsol": -0.06}, "initial-state_part_in_r²SCAN_eV": -0.4, "final-state_part_in_r²SCAN_eV": 0.36}], "in_r²SCAN": {"bader_charge_without_and_with_the_hole_e": [-1.45, -0.85], "correction_for_the_hole's_images_already_included_eV": 3.07}}, {"line": "O 1s", "atom": "O7", "which_is": "surface O bonded to 2 Hf, and to Al of the species", "atoms_like_it_with_itself": 1, "bond_lengths_ang": {"Hf": [2.04, 2.15], "species Al": [1.83]}, "height_over_the_clean_face's_outermost_heavy_atom_ang": -0.2, "binding_energy_eV": {"r²SCAN": 535.7, "HSE06": 535.71, "PBEsol": 535.78}, "shifts": [{"from": "the substrate's own line", "eV": {"r²SCAN": 0.4, "HSE06": 0.4, "PBEsol": 0.38}, "initial-state_part_in_r²SCAN_eV": -0.01, "final-state_part_in_r²SCAN_eV": 0.41}], "in_r²SCAN": {"bader_charge_without_and_with_the_hole_e": [-1.41, -0.84], "correction_for_the_hole's_images_already_included_eV": 3.08}}], "agreement_of_the_functionals": {"shifts_whose_sign_they_agree_on": 5, "shifts_whose_sign_they_disagree_on": 0, "other_shifts_within_0.1_eV_of_zero_in_one_or_more": 2, "their_mean_span": "0.05 eV, or 4% of the shifts' mean size"}, "clean_face's_top_atoms'_binding_energies_in_r²SCAN_eV": ["O bonded to H and 2 Hf, 0.0 Å deep: 536.45", "Hf bonded to 6 O, 1.2 Å deep: 21.38", "Hf bonded to 7 O, 1.5 Å deep: 21.54", "O bonded to 2 Hf, 0.3 Å deep: 534.67", "O bonded to 3 Hf, 1.7 Å deep: 535.20", "O bonded to 4 Hf, 2.8 Å deep: 535.68", "O bonded to H and 2 Hf, 0.7 Å deep: 536.60"], "structure": {"about": "In Å, with z along the outward normal. The atoms with lines are numbered, and the rest of the species and the slab's nearest atoms follow.", "cell_ang": [[10.179, 0.0, 0.0], [0.0, 10.368, 0.0], [0.0, 0.0, 25.0]], "atoms": ["Al1 0.00 0.00 0.00", "Cl2 -1.85 1.39 0.46", "C3 0.34 -0.52 1.86", "O4 1.44 -1.17 -0.69", "Hf5 -2.78 0.30 -1.79", "O6 -0.98 -0.83 -1.30", "O7 0.91 1.27 -0.96", "H 1.38 -0.31 2.13", "H 0.22 -1.60 1.98", "H -0.29 -0.04 2.60", "H 1.90 -1.81 -0.13", "O -4.38 1.27 -1.11", "Hf 2.34 0.28 -2.02", "O -1.53 1.77 -2.55", "Hf 0.13 -2.34 -2.20", "O -3.37 -1.14 -3.24", "O -3.69 -1.30 -0.70", "Hf 0.17 2.84 -2.23", "O -3.84 1.38 -3.57", "H -3.11 3.23 -0.26", "H 1.94 3.32 -0.21", "O 1.22 1.35 -3.56", "O 1.70 -1.18 -3.28", "O 0.95 -3.76 -1.02", "O 1.42 3.88 -0.78", "H -3.21 -1.92 -0.15", "H 4.73 -0.01 -1.11", "O 4.08 -0.70 -1.45", "O -1.56 -3.41 -2.51", "O -0.63 -1.59 -4.10", "O 3.47 1.87 -2.50", "O -3.63 3.84 -0.80", "Hf -4.90 2.82 -2.22", "Hf -4.87 -2.35 -2.19"]}, "run_times": ["the ground state of a slab in VASP, in PBEsol and then r²SCAN and then HSE06, with its answer to a field (125 atoms): 2,480 s on 16 vCPUs (Intel Xeon).", "a core hole of a slab in VASP, in PBEsol and then r²SCAN and then HSE06, 7 runs (125 atoms): 1,074 to 2,161 s each on 16 vCPUs (AMD EPYC, Intel Xeon)."]}